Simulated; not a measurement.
{"reaction": "[AlCl2(NEt2)]2 → 2 AlCl2(NEt2)", "what": "Splitting the dimer of dichloro(diethylamido)aluminium, in the gas", "ligands": {"NEt2": "diethylamido"}, "about": "Each species is calculated as one uncharged molecule in vacuum, in its lowest form found, whatever its form in a real solid, liquid or vapour. Molecules are chosen to fill series, and some have never been made.", "series": ["Splitting the dimer of MCl2(NEt2), in the gas", "Splitting the dimer of Al(NEt2)Z2, in the gas", "Splitting the dimer of AlCl2Z, in the gas"], "method": {"program": "The DFT code, in Gaussian basis sets, with all electrons and scalar relativity (X2C).", "structures": "Shapes, conformers and spins were searched with the learned potential OrbMol-v2. The lowest few of each spin were then relaxed in PBE0-D3(BJ), which also gave the harmonic vibrations. That used x2c-TZVPPall on C and H, and the energies' basis on other atoms.", "energies": "Single points on those structures, each with a search for lower electronic states, in x2c-TZVPPall (quadruple zeta from K on) with added diffuse functions, and with no counterpoise correction. Open shells are unrestricted, and so is a singlet where that lowers it. Each species has the spin that is lowest in ωB97M-V, which is the main method. ωB97M(2) is a double hybrid.", "CCSD(T)": "On restricted Hartree–Fock orbitals, in x2c-TZVPPall, plus MP2's change on going to x2c-QZVPPall with added diffuse functions. Hf to Hg instead have cc-pwCVTZ-PP and cc-pwCVQZ-PP, with core potentials. The valence is correlated, with any shells just under it, and the rest is frozen. It isn't extrapolated to a complete basis.", "thermal_terms": "An ideal gas at 1 bar, of rigid rotors with PBE0-D3(BJ)'s unscaled harmonic vibrations. The entropy of modes under about 100 cm⁻¹ is damped by Grimme's formula. Only one conformer counts, so entropies and free energies of floppy molecules are rough. All the methods share these terms, and the spin–orbit shift.", "charges_and_bond_orders": "Intrinsic charges and spin populations come from the DFT code's own form of intrinsic atomic orbitals, and bond orders are Wiberg–Mayer indices in similar orbitals.", "spin_orbit_coupling": "Only degenerate radicals' first-order lowering is counted, from their PBE0 orbitals, or for a free atom from the DFT code's built-in PBE atom."}, "check_against_measurements": "This reaction counts as unchecked, as the check had too few cases like it. On 20 measured enthalpies of splitting dimers (halides of Li, Na, K, Al, Ga, In, Sn and Fe, and Al2Me6), ωB97M-V is off by a mean of 5 kJ/mol (3.1%), and passes the marks that were set beforehand.", "check_of_the_search": "Of 139 random reactions that were searched again, with 2.5 times the effort and other random starts, 0 of 263 species and 2 of 32 saddles came out over 4 kJ/mol lower. The largest fall in a barrier was 41 kJ/mol (13%). The reaction enthalpies moved by a mean of 0.1 kJ/mol (0.04%). That leaves out 1 whose repeat hadn't ended.", "products_less_reactants": {"enthalpy_at_298_K_kJ_per_mol": {"ωB97M-V": 282.9, "PBE0-D3(BJ)": 280.4, "r²SCAN-D4": 273.0, "ωB97M(2)": 278.0, "CCSD(T)": 275.8}, "agreement": "The 5 values agree on its sign. They span 10 kJ/mol, or 4% of ωB97M-V's.", "its_parts_kJ_per_mol": {"ωB97M-V electronic energy": 292.3, "spin–orbit shift": 0.0, "PBE0-D3(BJ) zero-point energy": -13.0, "heating to 298 K": 3.6}, "PBE0-D3(BJ)_entropy_at_298_K_J_per_mol_K": 242, "ωB97M-V_Gibbs_energy_at_1_bar_kJ_per_mol": {"298 K": 211, "500 K": 165, "700 K": 121}, "D3(BJ)_dispersion's_part_of_PBE0's_value_kJ_per_mol": 54.1}, "ceilings_on_the_rate": {"method": "A rough ceiling, as no path was searched: the equilibrium constant, times the rate at which the two products would rejoin if every collision of hard spheres 5 Å across did so, and at most kT/h. A barrier to rejoining, a change of spin or the need to line up makes the real rate lower, perhaps by powers of ten. It's the forward rate alone, in the high-pressure limit, so a small molecule at a reactor's pressure can be far slower, and a surface far faster. The rates aren't checked against measurements, and an error of 10 kJ/mol changes one 8-fold at 300 °C. The methods share their entropies, whose error can be tenfold too, and isn't in the spread.", "200 °C": {"log10_of_the_rate_per_s": {"ωB97M-V": -9.5, "PBE0-D3(BJ)": -9.2, "r²SCAN-D4": -8.4, "ωB97M(2)": -9.0, "CCSD(T)": -8.7}, "spread_across_methods_in_powers_of_ten": 1.1, "in_ωB97M-V": {"set_by": "the products' parting", "ΔH_kJ_per_mol": 281, "log10_of_the_prefactor_of_exp(−ΔH/RT)_per_s": 21.5}}, "300 °C": {"log10_of_the_rate_per_s": {"ωB97M-V": -4.2, "PBE0-D3(BJ)": -4.0, "r²SCAN-D4": -3.3, "ωB97M(2)": -3.8, "CCSD(T)": -3.6}, "spread_across_methods_in_powers_of_ten": 0.9, "in_ωB97M-V": {"set_by": "the products' parting", "ΔH_kJ_per_mol": 279, "log10_of_the_prefactor_of_exp(−ΔH/RT)_per_s": 21.2}}, "400 °C": {"log10_of_the_rate_per_s": {"ωB97M-V": -0.6, "PBE0-D3(BJ)": -0.4, "r²SCAN-D4": 0.2, "ωB97M(2)": -0.2, "CCSD(T)": 0.0}, "spread_across_methods_in_powers_of_ten": 0.8, "in_ωB97M-V": {"set_by": "the products' parting", "ΔH_kJ_per_mol": 278, "log10_of_the_prefactor_of_exp(−ΔH/RT)_per_s": 21.0}}}, "species": [{"species": "[AlCl2(NEt2)]2", "name": "dichloro(diethylamido)aluminium dimer", "formula": "C8H20Al2Cl4N2", "spin": "singlet", "starts_relaxed": {"by the learned potential": 92, "by DFT, until clearly higher": 2}, "in_PBE0-D3(BJ)": {"bonds_to_the_centre": [{"ligand": "Cl", "count": 4, "distances_Å": {"Al–Cl": 2.11}, "bond_order": 0.89, "relaxed_force_constant_N_per_m": 236, "ligand's_intrinsic_charge_e": -0.39}, {"ligand": "NEt2", "count": 2, "binds": "bridging", "distances_Å": {"Al–N": [1.944, 1.945]}, "sum_of_those_bonds'_orders": 1.02, "ligand's_intrinsic_charge_e": -0.24}], "angles_degrees": {"Cl–Al–Cl": [115], "Cl–Al–N": [111, 113], "N–Al–N": [90]}, "distance_between_the_centres_Å": 2.723, "bond_order_between_the_centres": 0.06, "centre's_charge_e": {"intrinsic": 1.0, "Bader": 2.44}, "dipole_moment_D": 1.39, "highest_filled_level_eV": -8.27, "orbital_gap_eV": 7.86, "zero_point_energy_kJ_per_mol": 763.0, "entropy_at_298_K_J_per_mol_K": 635, "strongest_harmonic_infrared_bands_[cm⁻¹,km/mol]": [[459, 92], [585, 241], [644, 251], [878, 98], [1419, 82]], "atoms_Å": "Al 0.000 0.000 0.000; Cl 1.804 0.275 -1.061; Cl -1.300 -1.464 -0.801; C -0.784 4.182 0.332; C -0.109 2.855 0.055; N -0.950 1.660 0.352; C -2.282 1.738 -0.302; C -2.215 1.888 -1.807; H -1.608 4.375 -0.355; H -0.056 4.984 0.204; H -1.162 4.237 1.354; H 0.219 2.812 -0.986; H 0.798 2.779 0.658; H -2.848 2.563 0.137; H -2.823 0.826 -0.049; H -3.224 1.853 -2.220; H -1.766 2.834 -2.112; H -1.646 1.075 -2.263; Al -0.973 1.201 2.242; Cl -2.867 0.487 2.832; Cl -0.162 2.712 3.482; C 0.694 -2.741 1.932; C -0.186 -1.599 2.393; N 0.259 -0.266 1.909; C 1.657 0.043 2.329; C 1.918 -0.122 3.812; H 1.702 -2.684 2.344; H 0.258 -3.687 2.255; H 0.769 -2.770 0.843; H -0.245 -1.581 3.484; H -1.203 -1.753 2.034; H 2.349 -0.577 1.755; H 1.868 1.075 2.038; H 2.919 0.245 4.039; H 1.873 -1.166 4.123; H 1.211 0.451 4.412"}}, {"species": "AlCl2(NEt2)", "name": "dichloro(diethylamido)aluminium", "formula": "C4H10AlCl2N", "spin": "singlet", "starts_relaxed": {"by the learned potential": 32, "by DFT, until clearly higher": 3}, "in_PBE0-D3(BJ)": {"bonds_to_the_centre": [{"ligand": "Cl", "count": 2, "distances_Å": {"Al–Cl": 2.085}, "bond_order": 0.94, "relaxed_force_constant_N_per_m": 264, "ligand's_intrinsic_charge_e": -0.37}, {"ligand": "NEt2", "count": 1, "distances_Å": {"Al–N": 1.752}, "bond_order": 0.92, "relaxed_force_constant_N_per_m": 419, "ligand's_intrinsic_charge_e": -0.34}], "angles_degrees": {"Cl–Al–Cl": [119], "Cl–Al–N": [120]}, "centre's_charge_e": {"intrinsic": 1.07, "Bader": 2.4}, "dipole_moment_D": 2.5, "highest_filled_level_eV": -6.8, "orbital_gap_eV": 5.98, "zero_point_energy_kJ_per_mol": 375.0, "entropy_at_298_K_J_per_mol_K": 438, "strongest_harmonic_infrared_bands_[cm⁻¹,km/mol]": [[608, 173], [1064, 82], [1205, 94], [1408, 67], [3126, 120]], "atoms_Å": "Al 0.000 0.000 0.000; Cl 0.120 1.783 -1.074; Cl 1.193 -0.250 1.692; C -1.394 -1.925 -2.895; C -1.927 -1.155 -1.698; N -1.091 -1.271 -0.513; C -1.231 -2.523 0.217; C -2.478 -2.585 1.083; H -0.417 -1.540 -3.192; H -1.285 -2.988 -2.676; H -2.072 -1.829 -3.746; H -2.016 -0.099 -1.965; H -2.944 -1.491 -1.464; H -0.351 -2.662 0.851; H -1.227 -3.361 -0.489; H -3.386 -2.446 0.494; H -2.552 -3.554 1.582; H -2.450 -1.808 1.850"}}], "notes_on_the_results": {"remarks": ["The dimer is bridged by 2 NEt2."]}, "run_times": ["search over shapes, conformers and spins, with the learned potential OrbMol-v2, 2 runs (18 to 36 atoms): 91 to 614 s each on 4 vCPUs (Intel Xeon).", "PBE0-D3(BJ) relaxations and vibrations, in the DFT code (36 atoms): 783 s on 16 vCPUs (AMD EPYC).", "single points in four functionals, with PBE0's charges and bond orders, in the DFT code (36 atoms): 297 s on 16 vCPUs (AMD EPYC).", "PBE0-D3(BJ) relaxations and vibrations, in the DFT code (18 atoms): 207 s on 8 vCPUs (AMD EPYC).", "single points in four functionals, with PBE0's charges and bond orders, in the DFT code (18 atoms): 102 s on 8 vCPUs (AMD EPYC).", "CCSD(T) in a triple-zeta basis, and MP2 in a quadruple-zeta one, in the DFT code (36 atoms): 102 s on one H200.", "CCSD(T) in a triple-zeta basis, and MP2 in a quadruple-zeta one, in the DFT code (18 atoms): 326 s on 16 vCPUs (AMD EPYC)."]}